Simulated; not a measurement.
{"formula": "SrBi2Nb2O9", "space_group": "Cmc2_1", "property": "electronic permittivity and Born charges", "method": {"name": "HSE06 perturbation theory, with the ions held, on the structure from r²SCAN", "program": "dft", "known_error": "In our tests of HSE06 on 19 crystals without moments, the electronic permittivity was typically 2% from the measured one, and at worst 35% too low."}, "notes": ["Those differ slightly, which adds to the error of any difference between the runs, and can by itself fail a check.", "The indices and the reflectance, at normal incidence, hold well below the gap and above the vibrations, and the polarisability is by Clausius and Mossotti's relation. A single permittivity is a mean over directions, and the single index and the reflectance follow from the mean electronic permittivity. The principal indices are listed lowest first, and the birefringence is their spread.", "Tensors have x along a and y in the plane of a and b, and a Born tensor is that of the atom at its site's listed position, with a row for each direction of the field. An element's sites are numbered in the structure's order.", "The structure's stability wasn't tested in HSE06.", "The values leave out spin–orbit coupling."], "caution": "Some of these results are doubtful; see the notes after them.", "structure": {"cell": {"a": 24.981, "b": 5.573, "c": 5.591}, "sites": [["Sr", "4a", 0, 0.25, 0], ["Bi", "8b", 0.1998, 0.2188, 0.078], ["Nb", "8b", 0.0835, 0.2504, 0.4966], ["O", "4a", 0, 0.297, 0.4636], ["O", "8b", 0.0675, 0.0188, 0.7378], ["O", "8b", 0.0847, 0.4754, 0.1987], ["O", "8b", 0.1567, 0.1833, 0.4613], ["O", "8b", 0.2501, 0.479, 0.2829]], "relaxed_in": "r²SCAN", "starting_structure": "a calculated one from the Materials Project"}, "values": {"electronic_permittivity": 5.09, "refractive_index": 2.26, "principal_refractive_indices": [2.246, 2.252, 2.271], "birefringence": 0.024, "reflectance_below_the_gap": 0.149, "electronic_polarisability_Å3_per_formula_unit": 26.8, "electronic_permittivity_tensor": [[5.07, 0, 0], [0, 5.16, 0], [0, 0, 5.05]], "born_charges_e": [{"site": "Sr", "mean": 2.55, "tensor": [[2.58, 0, 0], [0, 2.58, 0], [0, 0.19, 2.5]]}, {"site": "Bi", "mean": 4.52, "tensor": [[4.07, 0.79, -0.53], [0.39, 4.64, 0.32], [-0.04, 0.45, 4.84]]}, {"site": "Nb", "mean": 7.54, "tensor": [[7.68, -0.52, -0.64], [-0.22, 7.83, -0.27], [-0.34, 0.37, 7.11]]}, {"site": "O1", "mean": -3.12, "tensor": [[-5.37, 0, 0], [0, -2.02, 0.08], [0, -0.02, -1.98]]}, {"site": "O2", "mean": -2.92, "tensor": [[-1.75, -0.28, 0.31], [-0.24, -3.56, 1.86], [0.22, 1.88, -3.45]]}, {"site": "O3", "mean": -3.07, "tensor": [[-1.62, -0.1, 0.13], [-0.03, -4.07, 2.25], [-0.11, 2.23, -3.51]]}, {"site": "O4", "mean": -2.99, "tensor": [[-4.56, 1.12, 1.04], [1.07, -2.12, 0.19], [0.55, 0.33, -2.3]]}, {"site": "O5", "mean": -2.79, "tensor": [[-2.42, -0.38, -0.4], [-0.73, -3.0, -0.15], [-0.33, 0.22, -2.96]]}]}, "ground_state": {"method": "r²SCAN", "program": "dft", "energy_above_hull_meV_per_atom": 0, "magnetic_order": "none"}, "notes_on_the_results": {"notes": ["The field's k-mesh was a little too coarse. So HSE06's response is corrected by two thirds of the change that r²SCAN shows from that mesh to a converged one, since HSE06's electronic permittivity changed by about that share in our tests. Uncorrected, the mean electronic permittivity is 5.08.", "The remaining notes are on the crystal's structure and ground state.", "Without spin–orbit coupling, a wide gap in r²SCAN of an oxide of Bi is typically within about 10% of the measured edge of absorption."]}, "run_times": {"this_property": ["HSE06 single point (28 atoms, 20 k-points): 49 s on 16 vCPUs (AMD EPYC).", "HSE06 DFPT permittivity and Born charges with their ground state (28 atoms, 20 k-points): 21 min on 32 vCPUs (AMD EPYC).", "r²SCAN DFPT permittivity and Born charges with their ground state (28 atoms, 20 k-points): 2.5 min on 16 vCPUs (AMD EPYC).", "r²SCAN DFPT permittivity and Born charges with their ground state (28 atoms, 48 k-points, further k-points of its own for the field's response): 33 s on 16 vCPUs (AMD EPYC).", "Together these used 12 vCPU-hours."]}}